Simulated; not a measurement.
{"formula": "CaCu4Sn2", "space_group": "I4/mcm", "property": "optical response and colour of a metal", "method": {"name": "r²SCAN", "program": "dft", "known_error": "In our tests on 21 metals, its reflectance near 633 nm missed the measured one by 4 percentage points in the median, but by 19 to 28 in copper, TiN and AuAl₂, and in an earlier test by 38 in VN."}, "notes": ["The spectrum is that of independent particles, without local fields or spin–orbit coupling. The free electrons' damping isn't calculated, but taken as 0.1 eV. The transitions between bands are smeared by 0.1 eV, and their lifetimes, which would smooth peaks and dips, are left out.", "A reflectance is a flat surface's at normal incidence, and the colour is that of its mirror reflection in daylight. They and ε are means over polarisations. The film is free-standing and has that mean ε, and the sunlight is AM1.5G. The sphere is far smaller than the wavelength, and a value for a range is a mean over photon energy. The dip is the lowest clear local minimum from 390 to 750 nm, and its place is only rough.", "r²SCAN puts the filled d bands of Cu too high, so any transitions from them begin too low, in a true metal by some tenths of an eV.", "The lowest plasmon is taken as the first energy at which ε₁ rises through zero with an ε₂ under 2, or under 5 if that zero is sharp. The strongest peak of energy loss can lie far higher. Over 8 eV ε₁ often grazes zero, so the plasmon can be many eV wide, and another zero could have counted. Its energy hasn't been tested against measurement."], "values": {"unscreened_plasma_energy_of_free_electrons_eV": 5.01, "least_unscreened_plasma_energy_over_polarisations_eV": 4.92, "polarisation_of_plasmon_and_onset": "none, as they are those of the mean ε", "lowest_plasmon_eV": 13.2, "interband_onset_eV": null, "reflectance_percent": {"450 nm": 55, "550 nm": 54, "633 nm": 51, "650 nm": 50}, "permittivity_at_633_nm": {"ε1": 5.1, "ε2": 20}, "dip_in_reflectance": {"wavelength_nm": 700, "reflectance_percent": 48}, "interband_ε2": {"0.5 eV": 24, "0.75 eV": 25, "1 eV": 19, "1.25 eV": 18, "1.5 eV": 14, "2 eV": 21, "3 eV": 15, "5 eV": 6.3}, "colour_CIELAB": {"L*": 78, "a*": 0, "b*": -1, "C*": 1}, "sunlight_absorbed_by_an_opaque_piece_percent": 43, "daylight_through_a_10_nm_film_percent": 22, "width_of_hyperbolic_range_eV": 0.0, "absorption_of_a_small_sphere_in_water_um2_per_um3": {"400 to 700 nm": 14, "700 to 1350 nm": 7.4}, "mean_interband_ε2_from_800_to_2500_nm": 20}, "structure": {"cell": {"a": 8.026, "c": 7.739}, "sites": [["Ca", "4a", 0, 0, 0.25], ["Cu", "16l", 0.1368, 0.6368, 0.1629], ["Sn", "8h", 0.3384, 0.8384, 0]], "relaxed_in": "r²SCAN", "starting_structure": "a calculated one from the Alexandria database"}, "ground_state": {"method": "r²SCAN", "program": "dft", "energy_above_hull_meV_per_atom": 24, "magnetic_order": "none"}, "notes_on_the_results": {"notes": ["The free electrons' plasma energy is 5.01 eV (4.9 across c and 5.2 along c). The mean ε₁ first rises through zero at 1.50 eV, but with an ε₂ of 15 that is too damped to count as a plasmon. The lowest zero that is sharp, or has little loss, is the plasmon at 13.20 eV.", "Up to 8 eV, the mean ε₂ of the transitions between bands has a local peak of 21 at 2.1 eV. It is already over 1 at 0.3 eV, the lowest energy that is looked at, so no onset is given. A clear window, in which it stays under 1 just above the plasmon, is looked for only where the plasmon lies under 5 eV.", "The absorption of a small sphere of it in water has no strong, clear peak between 0.5 and 5 eV, but rises to 78 μm² per μm³ by 5 eV. The sphere's plasmon needs ε₁ near −3.5 and a small ε₂.", "From 1.16 eV to 1.69 eV, ε₁ is negative for one polarisation and positive for another, and that is the widest of several such stretches. But to count as hyperbolic it has to be larger in size than ε₂ in both, and no such range is 0.05 eV wide. Within that stretch it comes nearest at 1.32 eV, where ε is −9.7 + 20i across c and 5.9 + 12i along c."]}, "run_times": {"this_property": ["r²SCAN single point with independent-particle optics (14 atoms, 256 k-points, 200 bands, k·p interpolation between the k-points): 3.8 min on 4 vCPUs (Intel Xeon)."]}}